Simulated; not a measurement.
{"formula": "RuPS", "space_group": "P2_1/c", "property": "self-trapping of a carrier as a small polaron", "of": {"carrier": "hole"}, "method": {"name": "r²SCAN supercell at one k-point, searched from several distortions in PBEsol, with the carrier's self-interaction avoided by taking its energy from an orbital of the distorted, neutral cell and its forces from a run with a twentieth of it, and corrected for the cell's size", "program": "VASP 6.6.1, with our DFT code for the permittivities, and pydefect 0.10.1 for the correction", "known_error": "In 34 cases in oxides and halides, of which only three were free holes, it agreed with measurement on whether a carrier traps itself."}, "caution": "Some of these results are doubtful; see the notes after them.", "structure": {"cell": {"a": 5.747, "b": 5.772, "c": 5.812, "beta": 110.7}, "sites": [["Ru", "4e", 0.226, 0.0023, 0.2073], ["P", "4e", 0.3489, 0.1216, 0.6278], ["S", "4e", 0.1646, 0.6211, 0.309]], "relaxed_in": "r²SCAN", "starting_structure": "a calculated one from the Materials Project"}, "values": {"trapping_energy_eV": null}, "ground_state": {"method": "r²SCAN", "program": "our DFT code", "energy_above_hull_meV_per_atom": 92, "magnetic_order": "none"}, "notes_on_the_results": {"notes": ["The supercell has 72 atoms, and its images lie 11.0 Å apart. In that cell, at one mean-value k-point, away from Γ, VASP relaxed six starting distortions with PBEsol, in which none gave a state that counts as trapped, and then the likeliest of them with r²SCAN. In r²SCAN, at that k-point, the undistorted cell's highest filled orbital is 87% on Ru and 10% on P, counting only what lies within spheres about the atoms. The hole's level is the energy of the highest filled orbital of the distorted, neutral cell.", "Self-trapping energy: not settled, since from one starting structure its level reached the other band edge, which a semilocal gap puts too near, and the method can't follow it there.", "No starting structure that finished left the hole localised.", "The remaining notes are on the crystal's structure and ground state.", "The crystal lies 92 meV per atom above another structure of this formula, one from our own calculations in space group P2_1/c too but with its atoms arranged differently.", "At its size, the gap in r²SCAN is typically 20 to 40% too narrow, by our tests, and can be under half the real one."]}, "run_times": {"this_property": ["Our DFT code, r²SCAN single point (12 atoms, 48 k-points): 8 s on 4 vCPUs (AMD EPYC).", "Our DFT code, r²SCAN DFPT Γ-point phonons, permittivity and Born charges with their ground state (12 atoms, 150 k-points, further k-points of its own for the field's response): 54 s on 16 vCPUs (AMD EPYC)."]}}